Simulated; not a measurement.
{"formula": "Ca6N3Br2Cl", "space_group": "P-3m1", "property": "relaxed structure and formation energy", "method": {"name": "r²SCAN", "program": "dft", "known_error": "On compounds other than oxides and halides in our tests, it missed measured formation enthalpies by 0.06 eV per atom and volumes by 1.6% on average. Its competing phases and elements may have used any of our builds. Put on one zero, their energies agreed within 0.13 meV per atom in nine of ten, but about one magnetic run in fifty ended in another state."}, "notes": ["A learned potential took the relaxation's first steps, and DFT finished it. No distortion of lower symmetry was looked for, except any that an order of spins or orbitals brings, so the crystal may be unstable against one.", "The hull is built from a list of measured and predicted phases of these elements, in the same method. Most of those were relaxed by a learned potential and then loosely by DFT, which in a few left the potential's cell as it was.", "A label such as Ca1 counts that element's sites, in the structure's order.", "The formation energy is relative to fcc Ca, N₂ molecules, solid Br₂ and Cl₂ molecules.", "Our list of phases has no other structure of this formula, so none was compared.", "The relaxed crystal is itself among the listed phases, one from the Materials Project.", "The gap in r²SCAN is typically 20 to 30% too narrow, by our tests."], "structure": {"cell": {"a": 3.684, "c": 20.294}, "sites": [["Ca", "2c", 0, 0, 0.2789], ["Ca", "2d", "1/3", "2/3", 0.0599], ["Ca", "2d", "1/3", "2/3", 0.6012], ["N", "1a", 0, 0, 0], ["N", "2d", "1/3", "2/3", 0.3389], ["Br", "2d", "1/3", "2/3", 0.8306], ["Cl", "1b", 0, 0, 0.5]], "relaxed_in": "r²SCAN", "before_relaxation": {"source": "a calculated one from the Materials Project", "space_group": "P-3m1", "cell": {"a": 3.701, "c": 20.514}, "sites": [["Ca", "2c", 0, 0, 0.2776], ["Ca", "2d", "1/3", "2/3", 0.0594], ["Ca", "2d", "1/3", "2/3", 0.6028], ["N", "1a", 0, 0, 0], ["N", "2d", "1/3", "2/3", 0.3373], ["Br", "2d", "1/3", "2/3", 0.8319], ["Cl", "1b", 0, 0, 0.5]]}}, "values": {"formation_energy_eV_per_atom": -1.702, "energy_above_hull_meV_per_atom": 1, "cohesive_energy_eV_per_atom": 4.27, "band_gap_eV": 2.77, "gap_is_direct": true, "least_direct_gap_eV": 2.77, "density_g_per_cm3": 3.33, "volume_Å3_per_atom": 19.87, "magnetic_order": "none", "dimensions_of_bonding": 3, "is_polar": false, "nearest_neighbours_Å": {"Ca–N": 2.45, "Ca–Cl": 2.96, "Ca–Br": 3.08}, "neighbours": {"Ca1 and Ca2": "3 N at 2.45 Å and 3 Br at 3.08 Å [CaN₃Br₃ octahedron, angles 74 to 98°]", "Ca3": "3 N at 2.45 Å and 3 Cl at 2.96 Å [CaN₃Cl₃ octahedron, angles 77 to 98°]", "N1 and N2": "6 Ca at 2.45 Å", "Br": "6 Ca at 3.08 Å", "Cl": "6 Ca at 2.96 Å"}, "shortest_distances_of_other_pairs_Å": {"Ca–Ca": 3.23}, "lowest_mixture_of_other_formulas": [{"formula": "Ca2NBr", "space_group": "R-3m", "share_of_atoms": 0.667, "formation_energy_eV_per_atom": -1.641, "structure_is_from": "the Materials Project"}, {"formula": "Ca2NCl", "space_group": "R-3m", "share_of_atoms": 0.333, "formation_energy_eV_per_atom": -1.828, "structure_is_from": "the Materials Project"}], "energy_above_that_mixture_meV_per_atom": 1}, "notes_on_the_results": {"notes": ["Through their 3 N and 3 Br, Ca1 and Ca2 each share edges with 12 Ca, and corners with 6 Ca (Ca–N/Br–Ca 180°). Through its 3 N and 3 Cl, Ca3 shares edges with 12 Ca, and corners with 6 Ca (Ca–N/Cl–Ca 180°).", "No moments survive from a start with parallel spins.", "The band gap is direct, at M."]}, "run_times": {"relaxation_and_ground_state": ["The learned potential PET-MAD, first guess at the structure, which DFT may not use (12 atoms): 9 s on 4 vCPUs (AMD EPYC).", "r²SCAN single point, 2 runs (12 atoms): 9 s (36 k-points, spin-polarised) and 22 s (200 k-points) on 4 vCPUs.", "r²SCAN relaxation (12 atoms, 36 k-points, 5 steps): 9 s on 4 vCPUs (AMD EPYC).", "r²SCAN single point with band energies, 2 runs (12 atoms, 36 k-points): 12 s (bands at 24 k-points) and 22 s (bands at 42 k-points) on 4 vCPUs (Intel Xeon).", "Together these used 5.5 vCPU-minutes."]}}